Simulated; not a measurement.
{"formula": "CaFe5As3", "space_group": "P2_1/m", "property": "orbital make-up of the electronic states", "method": {"name": "r²SCAN, with Löwdin's projections of the states", "program": "our DFT code", "known_error": "In our tests on 61 crystals, our DFT code and VASP agreed within 0.05 eV on a centre and 1 point on a share nine times in ten, but another choice of orbitals often changes a share by 10 to 60% of itself, and typically moves a centre by 0.1 eV, or by 0.3 for an early metal's d and 0.7 for a metal's p."}, "notes": ["Our DFT code projects the states on free atoms' orbitals, made orthogonal by Löwdin's method, and our own script averages over energy, so counts and shares are approximate.", "A shell's centre is the mean energy of the middle 80% of its filled states, over all its element's atoms, and its marks are the means around their 10% and 90% points. Its count includes its share of the bonds, so a formally empty shell has one too.", "Energies are from the Fermi level, and states are counted down to −12 eV, or −17 for As 4s and As 4p. A shell may have gaps between its marks, so its centre is a mean and needn't be a level. Weight in a distant band can pull a mark far out, and the centre too.", "Densities of states are of both spins, and are converged to about 5%, except beside narrow peaks and in dips. Those at the Fermi level are averaged over about 0.1 eV, so beside a steep edge they take in its tail.", "The rest of the states lies in shells that aren't named, such as most elements' outer s, or in no orbital, as between the atoms. Most metals' empty p shells aren't projected on, so their neighbours' counts and shares take in part of that weight.", "The empty d shell of Ca is projected on for the shares, and not for the counts.", "The d shell of Ca is wide enough to take in part of the neighbours' states, so its weight at the Fermi level can be too high.", "The remaining notes are on the crystal's structure and ground state.", "r²SCAN puts the magnetic metals Cr, Fe and Co too low in energy beside many of their compounds, so one that has been made can seem unstable, most of all where that element is among its competing phases.", "r²SCAN can give a metal moments that are too large, or that the real one lacks, and can choose the wrong order."], "values": {"filled_shells": {"Fe 3d": {"electrons_per_atom": 6.7, "centre_eV": -2.96, "lower_mark_eV": -5.0, "upper_mark_eV": -0.9}, "As 4s": {"electrons_per_atom": 1.7, "centre_eV": -12.25, "lower_mark_eV": -13.0, "upper_mark_eV": -8.1}, "As 4p": {"electrons_per_atom": 4.2, "centre_eV": -4.36, "lower_mark_eV": -6.5, "upper_mark_eV": -1.4}}, "states_at_the_fermi_level_per_eV_per_atom": 0.4, "mean_states_per_eV_per_atom_in_ranges_from_the_fermi_level": {"−1.5 to 0 eV": 0.66, "−0.3 to 0 eV": 0.45, "0 to 0.3 eV": 0.35, "0 to 1.5 eV": 0.82}, "shares_at_the_fermi_level_percent": {"Fe 3d": 74, "As 4p": 15, "Ca 3d": 4, "As 4s": 1, "the rest": 7}, "states_at_the_fermi_level_per_eV_per_atom_of_its_element": {"Ca 3d": 0.14, "Fe 3d": 0.53, "As 4s": 0.013, "As 4p": 0.17}}, "structure": {"cell": {"a": 7.256, "b": 3.757, "c": 10.166, "beta": 100.2}, "sites": [["Ca", "2e", 0.1909, 0.25, 0.2745], ["Fe", "2e", 0.1015, 0.25, 0.5979], ["Fe", "2e", 0.3805, 0.25, 0.0063], ["Fe", "2e", 0.4499, 0.25, 0.5912], ["Fe", "2e", 0.6876, 0.25, 0.2468], ["Fe", "2e", 0.8709, 0.25, 0.9958], ["As", "2e", 0.1007, 0.25, 0.8397], ["As", "2e", 0.568, 0.25, 0.832], ["As", "2e", 0.7542, 0.25, 0.5041]], "relaxed_in": "r²SCAN", "starting_structure": "a measured one from the Crystallography Open Database"}, "ground_state": {"method": "r²SCAN", "program": "our DFT code", "energy_above_hull_meV_per_atom": 41, "magnetic_order": "ferrimagnetic"}, "notes_on_the_results": {"notes": ["Within 1.5 eV of the Fermi level the density of states, per eV and atom and averaged over about 0.1 eV, is highest (1.36) at +1.35 eV. Within 1.5 eV of the Fermi level it is lowest (0.34) at +0.20 eV."]}, "run_times": {"this_property": ["Our DFT code, r²SCAN single point with density of states, 2 runs (18 atoms, 200 k-points, 1,134-point k-mesh for the density of states, spin-polarised): 3.0 to 3.1 min each on 16 vCPUs (AMD EPYC).", "Of these, the runs added for the analysis of the shells (methods run: r²SCAN) used 48 vCPU-minutes.", "Of these, the runs added for the analysis of the Fermi level (methods run: r²SCAN) used 50 vCPU-minutes.", "A calculation may also rest on runs that weren't added for it."]}}